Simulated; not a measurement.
{"formula": "SrSnO3", "space_group": "C2/c", "property": "orbital make-up of the electronic states", "method": {"name": "r²SCAN, with Löwdin's projections of the states", "program": "our DFT code", "known_error": "In our tests on 61 crystals, our DFT code and VASP agreed within 0.05 eV on a centre and 1 point on a share nine times in ten, but another choice of orbitals often changes a share by 10 to 60% of itself, and typically moves a centre by 0.1 eV, or by 0.3 for an early metal's d and 0.7 for a metal's p."}, "notes": ["Our DFT code projects the states on free atoms' orbitals, made orthogonal by Löwdin's method, and our own script averages over energy, so counts and shares are approximate.", "A shell's centre is the mean energy of the middle 80% of its filled states, over all its element's atoms, and its marks are the means around their 10% and 90% points. Its count includes its share of the bonds, so a formally empty shell has one too.", "What a shell has below the lowest energy that is counted, as in the 2s bands of N, O and F, is left out, so its count can be short.", "Energies are from the valence-band top, and states are counted down to −12 eV, or −17 for Sn 5s. A shell may have gaps between its marks, so its centre is a mean and needn't be a level. Weight in a distant band can pull a mark far out, and the centre too.", "The shares of the highest filled and the lowest empty state are means over any states that are degenerate with them. Those within 0.3 eV can differ, since a flatter band nearby can outweigh that state.", "The empty d shell of Sr is projected on for the shares, and not for the counts.", "The d shell of Sr is wide enough to take in part of the neighbours' states, so its weight in the filled states can be too high.", "These states are calculated without spin–orbit coupling, which would split Sn 5p.", "The remaining notes are on the crystal's structure and ground state.", "The gap in r²SCAN is typically 20 to 30% too narrow, by our tests."], "caution": "Some of these results are doubtful; see the notes after them.", "values": {"filled_shells": {"Sn 5s": {"electrons_per_atom": 0.7, "centre_eV": -6.01, "lower_mark_eV": -8.6, "upper_mark_eV": -4.8}, "Sn 5p": {"electrons_per_atom": 0.9, "centre_eV": -3.38, "lower_mark_eV": -4.6, "upper_mark_eV": -1.8}, "O 2p": {"electrons_per_atom": 5.1, "centre_eV": -1.76, "lower_mark_eV": -4.6, "upper_mark_eV": -0.3}}, "shares_within_0.3_eV_of_the_valence_band_top_percent": {"O 2p": 94, "Sr 4d": 4, "the rest": 2}, "shares_within_0.3_eV_of_the_conduction_band_bottom_percent": {"Sn 5s": 23, "O 2p": 18, "Sr 4d": 1, "the rest": 58}, "shares_of_the_highest_filled_state_percent": {"O 2p": 96, "Sr 4d": 2, "the rest": 2}, "shares_of_the_lowest_empty_state_percent": {"Sn 5s": 22, "O 2p": 15, "the rest": 63}}, "structure": {"cell": {"a": 11.175, "b": 9.969, "c": 5.471, "beta": 93.51}, "sites": [["Sr", "8f", 0.2138, 0.1091, 0.2851], ["Sn", "4e", 0, 0.42, 0.25], ["Sn", "4e", 0, 0.7651, 0.25], ["O", "8f", 0.0964, 0.4242, 0.9306], ["O", "8f", 0.0985, 0.2858, 0.4524], ["O", "8f", 0.1347, 0.1179, 0.8647]], "relaxed_in": "r²SCAN", "starting_structure": "a calculated one from the Alexandria database"}, "ground_state": {"method": "r²SCAN", "program": "our DFT code", "energy_above_hull_meV_per_atom": 116, "magnetic_order": "none"}, "notes_on_the_results": {"notes": ["The rest of the states lies in shells that aren't named, such as most elements' outer s, or in no orbital, as between the atoms. At the conduction-band bottom it is so large that the named shells are a poor description. Most metals' empty p shells aren't projected on, so their neighbours' counts and shares take in part of that weight.", "The remaining notes are on the crystal's structure and ground state.", "The crystal lies 116 meV per atom above another structure of this formula, a measured one (COD 9014162) in space group Pnma."]}, "run_times": {"this_property": ["Our DFT code, r²SCAN single point with density of states, 2 runs (20 atoms, 80 k-points, 640-point k-mesh for the density of states): 46 to 57 s each on 16 vCPUs (AMD EPYC).", "Of these, the runs added for the analysis of the shells (methods run: r²SCAN) used 15 vCPU-minutes.", "Of these, the runs added for the analysis of the band edges (methods run: r²SCAN) used 12 vCPU-minutes.", "A calculation may also rest on runs that weren't added for it."]}}